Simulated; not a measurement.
{"step": "CHCCHC* → 2 CHC*", "face": "Ir(100)", "about": "Part of a network of reactions for the thermal atomic layer deposition of Ir on itself. The slab was cut from the crystal at rev-vdW-DF2's lattice (a = 3.859 Å), and is 7.7 Å thick, with its lowest 60% of atoms held. In rev-vdW-DF2 its surface energy is 22% above that of the lowest face that was tried, (111). In rev-vdW-DF2's tests of this slab with Cl, CO and an adatom, a finer k-mesh than the energies' moved an energy of adsorption by up to 0.009 eV (0.5%), a wider cell (where the site was the same) by 0.02 eV (0.9%), and more held layers by 0.06 eV (3.3%), where the percentages are of those energies' mean size. This face is as it was cut. A real clean Ir(100) takes on a denser, nearly hexagonal top layer, which many adsorbates undo, and which wasn't calculated.", "method": "Plane-wave PAW DFT in our DFT code. rev-vdW-DF2 made the structures and vibrations, from starts that learned potentials proposed, and r²SCAN+rVV10, optB88-vdW and RPBE are single points on those structures. optB88-vdW is close kin to rev-vdW-DF2, so their agreement shows little, and RPBE has no dispersion, so it binds large fragments too weakly. A star marks what is adsorbed. Each fragment is alone in its cell on a clean face, where a film that grows is crowded and rough. Energies are electronic, with no zero-point energy unless they say so. The slab is Ir80, with its lowest 48 atoms held, in a cell of 1.19 nm² by 22.5 Å, with a dipole correction. Its k-mesh is 2×2 shifted for structures and 3×3 shifted for energies, which are extrapolated from a Gaussian smearing of 0.2 eV. Each energy had a search for lower electronic states. rev-vdW-DF2's also tested for a magnet, and the other methods have spin only where it found one. Wavenumbers are with the slab held still, so by the reduced mass the stretch of a bond to one of its atoms is too low, by up to about half where that atom is much the lighter. Reactants and products are each at their lowest found, and apart, from runs that aren't among those timed here. Atoms count as bonded within 1.22 times the sum of their covalent radii plus 0.1 Å, and hollows of different stacking aren't told apart.", "search": "The learned potential PET-MAD began 18 scans and 40 guesses with the bonds half made, and refined the lowest, which it also tried at 24 other places. Another learned potential climbed from 32 copies of the lowest tops. DFT tried 3 of the lowest paths, and a lower one may exist. Moves between sites and conformers are taken to be faster than the step. One calculator jumped between all these structures, which is the likely cause of any warning on its trajectory's energy.", "known_errors": ["Against 15 barriers of small molecules on Ru, Rh, Ir and NiAl, derived from measurements (three are those of functionals that match molecular beams, one of them RPBE), the mean absolute error was 0.41 eV (46% of the mean size) in rev-vdW-DF2, 0.50 (55%) in r²SCAN+rVV10, 0.35 (39%) in optB88-vdW and 0.16 (18%) in RPBE. On average rev-vdW-DF2 put the 7 from the gas 0.56 eV (77%) too low, the 5 splittings on the surface 0.29 eV (31%) too low and the 3 recombinations 0.28 eV (22%) too high. In rev-vdW-DF2, 29 differences between them of over 0.2 eV (0.87 on average) were 58% off, and 86% had the right sign. So rev-vdW-DF2 missed our pass mark (0.2 eV and 25%, with differences under 50% off and 85% right in sign). RPBE met it. Trends between faces are barely tested. No measured case had a halogen, a precursor or a large ligand, or was on Mo or a silicide.", "A random 162 steps were searched again on PET-MAD alone, about three times as hard and from another seed. In rev-vdW-DF2 its top was over 0.1 eV lower (about 14% of a typical barrier) in 24, and that much higher in 11. Only 10 of the lower ones were converged saddles that lead to the products, and those were at most 0.5 eV lower.", "As a test of the program alone, VASP made r²SCAN+rVV10 single points on the same structures for 1099 steps of smaller fragments without spin. Its barriers differed from our DFT code's by a mean 0.004 eV (0.6% of their mean size), and by at most 0.03."], "outcome": "The top is a saddle that was converged on DFT's forces, with a negative curvature along its mode. DFT relaxations from its two sides gave the structures before and after it. Those could stop at 0.05 eV/Å, so either may be a shelf and no true minimum.", "top_above_the_reactants_eV": {"rev-vdW-DF2": 1.36, "r²SCAN+rVV10": 1.38, "optB88-vdW": 1.4, "RPBE": 1.36, "range": "0.04 eV, 3% of their mean size (0.04 eV without RPBE)"}, "reaction_energy_eV": {"rev-vdW-DF2": -0.23, "r²SCAN+rVV10": -0.32, "optB88-vdW": -0.22, "RPBE": -0.25, "range": "0.10 eV, 39% of their mean size (0.10 eV without RPBE)", "signs": "agree"}, "rates": {"about": "By transition-state theory, at kT/h over the highest in free energy of the top and the two sides, with no tunnelling, diffusion or count of equivalent paths. Where two fragments meet, a constant is per site, and is to be multiplied by both coverages. The adsorbate's atoms vibrate harmonically on a rigid slab, with imaginary modes and those under 50 cm⁻¹ raised to that, which understates the entropy of what is loosely bound.", "°C": [200, 300, 400], "forward": {"rev-vdW-DF2_zero_point_change_to_the_top_eV": -0.09, "rev-vdW-DF2_prefactor_over_the_top_at_300_°C_per_s": "1.8e+13", "log10_rate_constant_per_s": {"rev-vdW-DF2": [-0.3, 2.1, 3.9], "r²SCAN+rVV10": [-0.5, 1.9, 3.7], "optB88-vdW": [-0.8, 1.7, 3.5], "RPBE": [-0.3, 2.1, 3.9], "range": [0.5, 0.4, 0.4], "range_without_RPBE": [0.5, 0.4, 0.4]}}, "backward": {"rev-vdW-DF2_zero_point_change_to_the_top_eV": -0.01, "rev-vdW-DF2_prefactor_over_the_top_at_300_°C_per_s": "6.1e+12", "log10_rate_constant_per_s": {"rev-vdW-DF2": [-4.1, -1.1, 1.0], "r²SCAN+rVV10": [-5.2, -2.1, 0.1], "optB88-vdW": [-4.5, -1.5, 0.7], "RPBE": [-4.2, -1.2, 0.9], "range": [1.1, 1.0, 0.9], "range_without_RPBE": [1.1, 1.0, 0.9]}}}, "in_rev-vdW-DF2": {"apart": {"CHCCHC*": "C to 3 Ir; C to 1 Ir; C to 2 Ir (×2)", "CHC*": "C to 2 Ir (×2)"}, "along_the_path": {"before": {"eV_against_the_top_on_the_structures_mesh": -1.33, "parting_C2–C4_Å": 1.44, "bonded": "C to 3 Ir; C to 1 Ir; C to 2 Ir (×2)"}, "top": {"eV_against_the_top_on_the_structures_mesh": 0.0, "parting_C2–C4_Å": 1.84, "bonded": "C to 2 Ir (×3); C to 4 Ir"}, "after": {"eV_against_the_top_on_the_structures_mesh": -0.29, "parting_C2–C4_Å": 2.33, "bonded": "C to 2 Ir (×3); C to 4 Ir"}}, "at_the_top": {"bonds_to_the_slab_Å": {"C1–Ir(s)": [1.97, 1.97], "C2–Ir(s)": [2.21, 2.21], "C4–Ir(s)": [2.02, 2.02, 2.43, 2.43], "C5–Ir(s)": [2.1, 2.1]}, "own_bonds_Å": {"C1–C2": 1.42, "C2–H3": 1.09, "C2–C4": 1.84, "C4–C5": 1.4, "C5–H6": 1.09}, "bader_charge_e": -0.74, "bader_charges_e": {"C1": -0.27, "C2": -0.21, "H3": 0.12, "C4": -0.27, "C5": -0.22, "H6": 0.12}, "work_function_eV": {"clean": 5.81, "with_it": 5.21}, "d_band_centre_of_the_bonded_atoms_when_clean_eV": -2.02, "largest_move_of_a_slab_atom_Å": 0.22, "wavenumbers_cm-1": "372i 207 220 370 428 446 466 469 508 524 689 723 922 1055 1142 1250 3058 3096", "structure_Å": "C1 0.00 0.00 1.20; C2 0.00 1.30 1.77; H3 0.00 1.49 2.85; C4 0.00 3.02 1.12; C5 0.00 4.34 1.59; H6 0.00 4.74 2.60; Ir(s) -1.39 -0.82 0.08; Ir(s) 1.39 -0.82 0.08; Ir(s) -1.43 1.93 0.21; Ir(s) 1.43 1.93 0.21; Ir(s) -1.39 4.71 0.06; Ir(s) 1.39 4.71 0.06"}}, "run_times": ["a search for a fragment's poses with the learned potential PET-MAD (86 atoms): 682 s on 16 vCPUs (Intel Xeon).", "a search for a step's saddles with the learned potential PET-MAD (86 atoms): 398 s on 16 vCPUs (AMD EPYC).", "rev-vdW-DF2 search for a saddle and its ends in our DFT code, with the learned potential PET-MAD choosing the steps, 2 runs (86 atoms): 513 to 874 s each on 16 vCPUs (AMD EPYC).", "rev-vdW-DF2 relaxation of a slab in our DFT code (80 atoms): 58 s on 16 vCPUs (Intel Xeon).", "rev-vdW-DF2 single point on a slab in our DFT code, with a search for lower electronic states, 3 runs (80 to 86 atoms): 42 to 656 s each on 16 vCPUs (AMD EPYC).", "r²SCAN+rVV10 single point on a slab in our DFT code, with a search for lower electronic states, 2 runs (80 to 86 atoms): 184 to 425 s each on 16 vCPUs (AMD EPYC, Intel Xeon).", "optB88-vdW single point on a slab in our DFT code, with a search for lower electronic states, 2 runs (80 to 86 atoms): 99 to 116 s each on 16 vCPUs (Intel Xeon).", "RPBE single point on a slab in our DFT code, with a search for lower electronic states, 2 runs (80 to 86 atoms): 84 to 94 s each on 16 vCPUs (Intel Xeon).", "searches for saddles and their ends with a learned potential, and not DFT (86 atoms): 32 s on one shared H100.", "rev-vdW-DF2 force constants of an adsorbate by finite differences in our DFT code (86 atoms): 1,044 s on 16 vCPUs (Intel Xeon)."]}